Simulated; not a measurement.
{"formula": "Ca2Mo3O8", "space_group": "P-1", "property": "lattice thermal conductivity", "of": {"temperature_K": 300}, "method": {"name": "the phonons' Boltzmann equation with three-phonon, four-phonon and isotope scattering but none by spins, and wave-like tunnelling between branches, on forces from r²SCAN+U", "program": "The DFT code, phono3py 4.13 and FourPhonon 1.3, with our own scripts for the force constants", "known_error": "In our test of r²SCAN near 300 K on 44 crystals that are bonded in three dimensions, it lay typically 13% above single crystals' measured values and 50% above polycrystals', and one in ten was off by a factor of 2. None of those was a metal or a magnet, or held hydrogen."}, "notes": ["The crystal is taken as perfectly ordered, and any mixing of its elements on one kind of site, as in a solid solution, would usually lower the conductivity, and greatly if their masses differ widely.", "The conductivity is a mean over directions, for the perfect lattice as it is at 0 K, whether or not that survives to this temperature.", "The force constants were fitted to the forces in 142 randomly displaced supercells, with Born charges found by perturbation theory with PBEsol+U, on the crystal as relaxed in that, with a U of 4.38 eV on Mo.", "The forces are those of the ferrimagnetic state that was calculated, at 0 K. Heat that the spins carry is left out, and so is their scattering of phonons. That scattering would lower the lattice's part, above all where the spins are disordered. In our test at 300 K, MnF₂, MnO and MnTe, and NiO and Fe₂O₃ with a U, came out at 0.7 to 1.4 times their measured conductivities, but Cr₂O₃ at 3.4 times.", "The strongest bonds set the cubic forces' share, which says little of a loosely held atom.", "The carriers' medians are weighted by the heat that each mode carries, and that of the free path needn't be the product of the other two. These medians follow whichever modes still carry the heat, so more scattering can raise them.", "Branches are counted from the lowest at each wavevector.", "The phonons' mesh has 729 wavevectors, and a listed mode's share of the heat is that of all its equivalent wavevectors together. The modes nearest Γ also stand for the longer waves that the mesh misses, so their shares, and those of the lowest frequencies, depend on the mesh.", "Tunnelling between branches is in the conductivity, and is left out of the shares of the heat and of the medians.", "An element's sites are numbered in the order in which the structure lists them.", "The heat capacity and the diffusivity too are the vibrations' alone.", "Wavevectors q are in the reciprocal axes of the conventional cell.", "The remaining notes are on the crystal's structure and ground state.", "The gap in r²SCAN+U may be too narrow, but a U on Mo or W can also open a gap in a crystal that is really a metal.", "r²SCAN+U can choose the wrong magnetic order, or give one to a crystal that really has none.", "With a U, an order of the d orbitals can distort a crystal far more than it really does."], "caution": "The crystal's structure or ground state is in some doubt; see the notes after the results.", "values": {"conductivity_W_per_m_K": 7.5, "conductivity_by_axis_W_per_m_K": {"a": 7.0, "b": 9.7, "c": 6.9}, "principal_conductivities_W_per_m_K": [5.7, 7.1, 9.7], "isotopically_pure_conductivity_W_per_m_K": 7.6, "conductivity_in_100_nm_grains_W_per_m_K": 5.1, "conductivity_by_axis_within_one_100_nm_grain_W_per_m_K": {"a": 4.8, "b": 6.7, "c": 4.5}, "frequency_below_which_heat_is_carried_in_100_nm_grains_cm-1": {"50%": 88, "90%": 224}, "percent_of_heat_by_the_lowest_three_branches_in_100_nm_grains": 67, "lattice_thermal_diffusivity_mm2_per_s": 3.1, "isochoric_heat_capacity_MJ_per_m3_K": 2.39, "heat_carriers": {"median_free_path_nm": 33, "median_speed_km_per_s": 3.0, "median_lifetime_ps": 9.9, "percent_of_heat_capacity_that_carries_half_the_heat": 1.2}, "frequency_below_which_heat_is_carried_cm-1": {"50%": 69, "90%": 182}, "percent_of_heat_by_frequency_cm-1": {"0 to 50": 34, "50 to 100": 37, "100 to 150": 14, "150 to 200": 7, "200 to 250": 3, "250 to 300": 2, "over 300": 4}, "percent_of_heat_by_branch": {"1": 24, "2": 28, "3": 25, "4": 4, "5": 3, "6": 2, "7 to 39": 14}, "modes_that_carry_the_most_heat": [{"branch": 3, "at": "q = (0, 0, 1/9)", "equivalent_wavevectors": 2, "frequency_cm-1": 42, "speed_km_per_s": 5.8, "lifetime_ps": 48, "percent_of_heat": 2.4}, {"branch": 3, "at": "q = (0, 1/9, 0)", "equivalent_wavevectors": 2, "frequency_cm-1": 45, "speed_km_per_s": 6.7, "lifetime_ps": 33, "percent_of_heat": 2.3}, {"branch": 3, "at": "q = (0, 1/9, −1/9)", "equivalent_wavevectors": 2, "frequency_cm-1": 45, "speed_km_per_s": 6.8, "lifetime_ps": 32, "percent_of_heat": 2.3}, {"branch": 2, "at": "q = (0, 1/9, −1/9)", "equivalent_wavevectors": 2, "frequency_cm-1": 23, "speed_km_per_s": 3.6, "lifetime_ps": 92, "percent_of_heat": 1.9}, {"branch": 3, "at": "q = (1/9, 0, 0)", "equivalent_wavevectors": 2, "frequency_cm-1": 47, "speed_km_per_s": 6.1, "lifetime_ps": 26, "percent_of_heat": 1.7}, {"branch": 3, "at": "q = (1/9, −1/9, 0)", "equivalent_wavevectors": 2, "frequency_cm-1": 60, "speed_km_per_s": 6.3, "lifetime_ps": 21, "percent_of_heat": 1.3}, {"branch": 1, "at": "q = (0, 1/9, 0)", "equivalent_wavevectors": 2, "frequency_cm-1": 21, "speed_km_per_s": 3.5, "lifetime_ps": 67, "percent_of_heat": 1.3}, {"branch": 2, "at": "q = (0, 1/9, 0)", "equivalent_wavevectors": 2, "frequency_cm-1": 23, "speed_km_per_s": 3.4, "lifetime_ps": 72, "percent_of_heat": 1.2}], "heat_capacity_weighted_anharmonic_linewidth_percent_of_frequency": 1.5, "cubic_forces_at_classical_thermal_displacements_percent_of_harmonic": 17, "four_phonon_percent_of_heat_carrying_phonons_scattering": 3, "tunnelling_percent_of_conductivity": 4}, "structure": {"cell": {"a": 5.213, "b": 6.393, "c": 6.441, "alpha": 119.61, "beta": 107.75, "gamma": 90.31}, "sites": [["Ca", "2i", 0.1584, 0.7231, 0.4442], ["Mo", "1a", 0, 0, 0], ["Mo", "2i", 0.4926, 0.2627, 0.0075], ["O", "2i", 0.0988, 0.1048, 0.7779], ["O", "2i", 0.0991, 0.6765, 0.7897], ["O", "2i", 0.424, 0.0933, 0.2051], ["O", "2i", 0.438, 0.5913, 0.202]], "relaxed_in": "r²SCAN+U (U = 2.7 eV on Mo)", "starting_structure": "a calculated one from the Alexandria database"}, "ground_state": {"method": "r²SCAN+U", "program": "dft", "energy_above_hull_meV_per_atom": 46, "magnetic_order": "ferrimagnetic"}, "notes_on_the_results": {"notes": ["The direction of the lowest principal value lies 12° from the normal to a and b.", "The conductivity would be 4% higher without four-phonon scattering, and unchanged in the relaxation-time approximation.", "Our own correction for the longest sound waves, which phono3py's mesh samples poorly, gives 12% of the conductivity.", "The grains' walls are taken to scatter every phonon. The conductivity in grains includes 0.30 W/(m K) of tunnelling, which was calculated again with the walls' scattering added to the modes' widths. The values by axis within one grain include tunnelling.", "Tunnelling isn't calculated again for the mean values without four-phonon scattering and with one isotope of each element, but is held at 0.30 W/(m K).", "By the fitted force constants, the lowest optical mode at Γ is 128 cm⁻¹, moving the atoms mostly along b, with 66% of its kinetic energy on Mo (40% on Mo2 and 26% on Mo1), 20% on Ca and 15% on O; and the lowest mode of the waves that double the cell, at q = (0, 0, 1/2), is 59 cm⁻¹, moving the atoms mostly along b, with 74% of its kinetic energy on Mo (60% on Mo2 and 14% on Mo1) and 25% on O. A mode can be low because its atoms are heavy, so these shares needn't show which atom is held most loosely.", "A separate calculation of its harmonic spectrum, by frozen waves, found no imaginary mode at its own wavevectors.", "The remaining notes are on the crystal's structure and ground state.", "The crystal's relaxation began in space group C2/m with 13 atoms in the primitive cell, and didn't keep that symmetry.", "Learned potentials relaxed some other structures of this formula and put them higher, and DFT didn't calculate them, so one may still be lower.", "Against the structure on which the magnetic orders were first compared, the lowest one's relaxation strains the crystal by up to 1.7%.", "A U works against bonds between atoms of Mo or W, and favours moments in their place. In this crystal, atoms of Mo or W have moments, and their polyhedra share edges or faces. Not all such neighbours really bond. But if these do, their moments, their couplings and the gap may be false, and a form with shorter bonds may be more stable. An oxide may also seem much more stable than it is: of 36 with such moments, the U lowered the energy above the hull in 28, and by over 100 meV per atom in 11."]}, "run_times": {"this_property": ["Drawing of randomly displaced supercells: 2 s on 4 vCPUs (Intel Xeon).", "r²SCAN+U single point, 146 runs (spin-polarised): from 11 s (39 atoms, 12 k-points) to 7.4 min (65 atoms, 12 k-points) on 16 vCPUs, summing to 2.0 h.", "PBEsol+U single point, 4 runs (13 atoms, spin-polarised): from 6 s (36 k-points, light settings) to 13 s (64 k-points) on 4 vCPUs (AMD EPYC), summing to 35 s.", "PBEsol+U search for the lowest filling of the orbitals, 2 runs (13 atoms, 3×3×3 k-mesh, spin-polarised, light settings): 6 to 46 s each on 4 vCPUs (AMD EPYC).", "PBEsol+U relaxation, 2 runs (13 atoms, spin-polarised): 10 s (216 k-points, 2 steps) and 27 s (64 k-points, 10 steps) on 16 vCPUs.", "PBEsol+U single point with band energies, 3 runs (13 atoms, 216 k-points, spin-polarised): from 8 s (bands at 36 k-points) to 16 s (bands at 15 k-points) on 16 vCPUs, summing to 39 s.", "PBEsol+U DFPT permittivity and Born charges with their ground state (13 atoms, 96 k-points, further k-points of its own for the field's response, spin-polarised): 2.1 min on 16 vCPUs (Intel Xeon).", "phono3py and FourPhonon, phonon Boltzmann transport with three-phonon scattering and randomly sampled four-phonon processes, after a fit of force constants to given forces (13 atoms, 729 three-phonon q-points): 8.5 min on 16 vCPUs (AMD EPYC).", "Together these used 35 vCPU-hours."]}}